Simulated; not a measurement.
{"formula": "Ni20Sn3B6", "space_group": "Fm-3m", "property": "core-level shift in X-ray photoemission", "of": {"line": "Sn 3d", "reference": "white tin, in space group 141"}, "method": {"name": "r²SCAN without spin–orbit coupling, with a core electron lifted to the Fermi level on one atom in a supercell of 116 atoms, and the valence electrons relaxed (ΔSCF). Our own script subtracts the reference crystal's result", "program": "VASP 6.6.1", "known_error": "In our tests on 43 lines of metals it missed the measured shifts by 0.3 eV on average, and Pd's and Pt's in intermetallics were about 0.6 too high."}, "notes": ["The sites of Sn are numbered as the structure lists them, and a value without a site is the mean over its atoms.", "A positive shift is a higher binding energy than the reference's. The initial-state part is from the level's depth in the ground state, and the screening part is positive where the hole is screened less well than in the reference. Satellites, vibrations and surfaces are left out.", "The level's depth is from the crystal's own cell, and the screening part from two runs of the supercell with the same settings, with the hole and without. There the hole's atom is a species of its own, and the others may have softer PAW files.", "The reference was calculated at its measured structure."], "values": {"binding_energy_from_the_fermi_level_eV": 485.17, "binding_energy_shift_eV": 0.27, "initial_state_part_eV": -0.01, "screening_part_eV": 0.28, "binding_energy_from_the_fermi_level_by_site_eV": {"Sn1": 485.23, "Sn2": 485.13}, "binding_energy_shift_by_site_eV": {"Sn1": 0.33, "Sn2": 0.23}, "initial_state_part_by_site_eV": {"Sn1": 0.08, "Sn2": -0.06}, "screening_part_by_site_eV": {"Sn1": 0.26, "Sn2": 0.29}, "counted_from": "the Fermi level", "reference_counted_from": "the Fermi level"}, "structure": {"cell": {"a": 10.579}, "sites": [["Ni", "32f", 0.3855, 0.3855, 0.3855], ["Ni", "48h", 0, 0.1707, 0.1707], ["Sn", "4a", 0, 0, 0], ["Sn", "8c", 0.25, 0.25, 0.25], ["B", "24e", 0.2754, 0, 0]], "relaxed_in": "r²SCAN", "starting_structure": "a measured one from the Crystallography Open Database"}, "ground_state": {"method": "r²SCAN", "program": "our DFT code", "energy_above_hull_meV_per_atom": 11, "magnetic_order": "none"}, "run_times": {"this_property": ["VASP, r²SCAN ground state with its core levels, 2 runs: 51 s (2 atoms, 4,320 k-points) and 7.1 min (29 atoms, 7×7×7 k-mesh) on 16 vCPUs.", "VASP, r²SCAN ΔSCF core-level binding energy from a ground state and a core-hole run, 3 runs (3×3×3 k-mesh): from 2.8 min (32 atoms) to 30 min (116 atoms) on 16 vCPUs (AMD EPYC), summing to 62 min.", "Together these used 19 vCPU-hours.", "Its runs, timed or not, include those on its reference."]}}